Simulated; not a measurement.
{"formula": "Y3Co3Ru", "space_group": "Cmcm", "property": "orbital make-up of the electronic states", "method": {"name": "r²SCAN, with Löwdin's projections of the states", "program": "our DFT code", "known_error": "In our tests on 61 crystals, our DFT code and VASP agreed within 0.05 eV on a centre and 1 point on a share nine times in ten, but another choice of orbitals often changes a share by 10 to 60% of itself, and typically moves a centre by 0.1 eV, or by 0.3 for an early metal's d and 0.7 for a metal's p."}, "notes": ["Our DFT code projects the states on free atoms' orbitals, made orthogonal by Löwdin's method, and our own script averages over energy, so counts and shares are approximate.", "A shell's centre is the mean energy of the middle 80% of its filled states, over all its element's atoms, and its marks are the means around their 10% and 90% points. Its count includes its share of the bonds, so a formally empty shell has one too.", "Energies are from the Fermi level, and states are counted down to −12 eV, or −17 for Y 4d. A shell may have gaps between its marks, so its centre is a mean and needn't be a level. Weight in a distant band can pull a mark far out, and the centre too.", "Densities of states are of both spins, and are converged to about 5%, except beside narrow peaks and in dips. Those at the Fermi level are averaged over about 0.1 eV, so beside a steep edge they take in its tail.", "The rest of the states lies in shells that aren't named, such as most elements' outer s, or in no orbital, as between the atoms. Most metals' empty p shells aren't projected on, so their neighbours' counts and shares take in part of that weight.", "The d shell of Y is wide enough to take in part of the neighbours' states, so its weight in the filled states and at the Fermi level can be too high.", "The remaining notes are on the crystal's structure and ground state.", "r²SCAN puts the magnetic metals Cr, Fe and Co too low in energy beside many of their compounds, so one that has been made can seem unstable, most of all where that element is among its competing phases.", "r²SCAN can give a metal moments that are too large, or that the real one lacks, and can choose the wrong order."], "caution": "The crystal's structure or ground state is in some doubt; see the notes after the results.", "structure": {"cell": {"a": 4.235, "b": 10.112, "c": 12.453}, "sites": [["Y", "4c", 0, 0.0227, 0.25], ["Y", "8f", 0, 0.2708, 0.6042], ["Co", "4c", 0, 0.3331, 0.25], ["Co", "8f", 0, 0.438, 0.0875], ["Ru", "4a", 0, 0, 0]], "relaxed_in": "r²SCAN", "starting_structure": "a calculated one from the Alexandria database"}, "values": {"filled_shells": {"Y 4d": {"electrons_per_atom": 2.1, "centre_eV": -2.01, "lower_mark_eV": -3.9, "upper_mark_eV": -0.4}, "Co 3d": {"electrons_per_atom": 7.8, "centre_eV": -2.28, "lower_mark_eV": -3.8, "upper_mark_eV": -0.8}, "Ru 4d": {"electrons_per_atom": 7.5, "centre_eV": -2.27, "lower_mark_eV": -4.0, "upper_mark_eV": -0.8}}, "states_at_the_fermi_level_per_eV_per_atom": 0.62, "mean_states_per_eV_per_atom_in_ranges_from_the_fermi_level": {"−1.5 to 0 eV": 1.11, "−0.3 to 0 eV": 0.71, "0 to 0.3 eV": 0.63, "0 to 1.5 eV": 1.02}, "shares_at_the_fermi_level_percent": {"Co 3d": 37, "Y 4d": 34, "Ru 4d": 14, "the rest": 15}, "states_at_the_fermi_level_per_eV_per_atom_of_its_element": {"Y 4d": 0.49, "Co 3d": 0.54, "Ru 4d": 0.59}}, "ground_state": {"method": "r²SCAN", "program": "our DFT code", "energy_above_hull_meV_per_atom": 63, "magnetic_order": "antiferromagnetic"}, "notes_on_the_results": {"notes": ["Within 1.5 eV of the Fermi level the density of states, per eV and atom and averaged over about 0.1 eV, is highest (1.52) at −1.40 eV. Within 1.5 eV of the Fermi level it is lowest (0.58) at +0.10 eV.", "The remaining notes are on the crystal's structure and ground state.", "The ground state leaves out spin–orbit coupling, which is strong on Ru, and can change or remove the moments, and with them the order and any gap."]}, "run_times": {"this_property": ["Our DFT code, r²SCAN single point with density of states (28 atoms, 108 k-points, 672-point k-mesh for the density of states, spin-polarised): 7.4 min on 16 vCPUs (AMD EPYC)."]}}